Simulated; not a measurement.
{"formula": "Ca6MgZn", "space_group": "I4/mmm", "property": "plasma frequency and Fermi velocity", "method": {"name": "r²SCAN", "program": "The DFT code and BoltzTraP2 26.3.1", "known_error": "In our tests on 28 metals, its plasma frequencies missed the measured ones by 13% in the median and were mostly too high, most of all in the magnets Fe and FeSn, at 1.7 and 2.6 times the measured."}, "notes": ["BoltzTraP2 interpolated the bands from 1223 irreducible k-points. The sums over the Fermi surface are at 300 K, without spin–orbit coupling. The plasma frequency is Drude's, unscreened. All electrons are taken to have one mean free path λ, which isn't calculated. Correlations that make electrons heavier are left out."], "values": {"plasma_frequency_eV": 4.07, "rms_fermi_velocity_1e5_m_per_s": 5.0, "resistivity_times_mean_free_path_1e-16_ohm_m2": 16.1, "lowest_plasma_frequency_eV": 4.0, "highest_plasma_frequency_eV": 4.22, "resistivity_times_mean_free_path_along_best_axis_1e-16_ohm_m2": 14.8, "resistivity_times_mean_free_path_along_worst_axis_1e-16_ohm_m2": 16.9}, "structure": {"cell": {"a": 5.455, "c": 19.016}, "sites": [["Ca", "4e", 0, 0, 0.2481], ["Ca", "8g", 0, 0.5, 0.0982], ["Mg", "2a", 0, 0, 0], ["Zn", "2b", 0, 0, 0.5]], "relaxed_in": "r²SCAN", "starting_structure": "a calculated one from the Alexandria database"}, "ground_state": {"method": "r²SCAN", "program": "dft", "energy_above_hull_meV_per_atom": 36, "magnetic_order": "none"}, "notes_on_the_results": {"notes": ["The plasma frequency is 4.00 eV in the ab plane and 4.22 along c, with a root mean square of 4.07. On their own k-mesh, these sums have 0.90 states per eV and atom at the Fermi level.", "The resistivity times λ is 16.9 × 10⁻¹⁶ Ω m² in the ab plane and 14.8 along c, with a harmonic mean of 16.1."]}, "run_times": {"this_property": ["r²SCAN single point with band energies (8 atoms, 147 k-points, bands at 38 k-points): 19 s on 4 vCPUs (AMD EPYC).", "r²SCAN single point with band energies, 8 runs (8 atoms, 147 k-points): from 8 s (bands at 87 k-points) to 30 s (bands at 1,223 k-points) on 16 vCPUs (AMD EPYC), summing to 2.1 min.", "BoltzTraP2, band interpolation and Boltzmann transport, 5 runs (8 atoms, 7 bands): from 5 s (87 irreducible k-points) to 14 s (1,223 irreducible k-points) on 4 vCPUs (AMD EPYC), summing to 37 s.", "Together these used 37 vCPU-minutes."]}}